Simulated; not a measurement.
{"formula": "Sr2InNbO6", "space_group": "P2_1/c", "property": "the electronic and static permittivities, Born charges and optical vibrations at Γ", "method": {"name": "the dielectric response, starting from the crystal as relaxed in PBEsol", "program": "our DFT code", "run_in": "PBEsol", "as_run": ["Our DFT code calculated the response to a field and the vibrations at Γ by perturbation theory in PBEsol, for the relaxed crystal. The k-mesh may be coarse for the vibrations. It wasn't refined further, since a small error in their forces would change the static permittivity by under 4%."], "by_quantity": ["birefringence: PBEsol, of the electrons alone, at long wavelengths; in size", "refractive index: PBEsol, of the electrons alone, at long wavelengths"], "in_general": "Perturbation theory gives the electronic permittivity and, except in most magnets, the Born charges. Where it can't take the ground state's functional, another stands in. Harmonic vibrations give the ions' part. Against measurements, r²SCAN's electronic permittivity was typically 5% off (HSE06's 2%), at worst 31% high or 66% low, and the top frequency 3%. Across 120 crystals, r²SCAN's static permittivity was typically 4% off below 20, and 21% above. Our DFT code gives the electrons' response and force constants. A repeat uses VASP. Our own scripts take slopes where runs give only forces or Berry phases, impose symmetry and sum rules, find the modes, and apply Gonze and Lee's formulas."}, "caution": "Some of these results are doubtful; see the notes after them.", "structure": {"cell": {"a": 5.702, "b": 5.761, "c": 9.9, "beta": 125.26}, "sites": [["Sr", "4e", 0.2419, 0.0349, 0.7493], ["In", "2a", 0, 0, 0], ["Nb", "2d", 0.5, 0, 0.5], ["O", "4e", 0.1865, 0.2033, 0.4624], ["O", "4e", 0.2574, 0.724, 0.4591], ["O", "4e", 0.3352, 0.0194, 0.2608]], "relaxed_in": "PBEsol", "starting_structure": "a measured one from the Crystallography Open Database"}, "values": {"electronic_permittivity": 4.76, "static_permittivity": 26.1, "refractive_index": 2.182, "birefringence": 0.011, "lowest_optical_vibration_at_Γ_in_cm⁻¹": 89, "highest_vibration_at_Γ_without_the_longitudinal_shift_in_cm⁻¹": 773, "highest_vibration_at_Γ_with_the_longitudinal_shift_in_cm⁻¹": 773}, "notes_on_the_results": {"notes": ["Our DFT code calculated the response to a field and the vibrations at Γ by perturbation theory in PBEsol, for the relaxed crystal. The k-mesh may be coarse for the vibrations. It wasn't refined further, since a small error in their forces would change the static permittivity by under 4%.", "Electronic permittivity ε∞, with the ions held: 4.77 along b, and from 4.73 to 4.78 in the plane of a and c, with a mean of 4.76. Well below the gap and above the vibrations, the mean gives a refractive index of 2.182, and the birefringence is 0.011.", "Born charges in e, as means over directions: Sr +2.52, In +4.10, Nb +6.72, O1 −2.64 (principal values −4.22, −1.88 and −1.82), O2 −2.65 (principal values −4.29, −1.85 and −1.81), O3 −2.65 (principal values −4.25, −1.95 and −1.74).", "Static permittivity, with the ions free and the cell held: 26.7 along b, and from 23.8 to 27.6 in the plane of a and c, with a mean of 26.1. Of the 21.3 that the ions add to the mean, 2.91 comes from the vibration at 201 cm⁻¹ (kinetic energy 54% O and 41% In), 2.34 from that at 188 cm⁻¹ (54% O, 29% In and 12% Nb) and 2.13 from that at 196 cm⁻¹ (47% O and 46% In). The lowest vibration that adds 0.1 or more is at 98 cm⁻¹ (82% Sr), and adds 0.30. The polar vibrations' mean frequency, weighted by what each adds and taken over inverse squares, is 181 cm⁻¹.", "Optical vibrations at Γ, without the longitudinal shift, run from 89 to 773 cm⁻¹, and number 57. The lowest one's kinetic energy is 61% Sr, 14% O, 13% Nb and 12% In, and the highest one's 100% O. With the field that a long polar wave brings, the polar vibrations reach 716 cm⁻¹ at most, so the highest frequency is still the 773 of one that isn't polar."]}, "run_times": {"this_calculation": ["Our DFT code, PBEsol DFPT Γ-point phonons, permittivity and Born charges with their ground state (20 atoms, 36 k-points, further k-points of its own for the field's response): 42 s on 16 vCPUs (Intel Xeon)."]}}